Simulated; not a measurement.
{"formula": "Ca2CoNbO6", "space_group": "P2_1/c", "property": "effective masses", "method": {"name": "r²SCAN+U without spin–orbit coupling or phonons, as the bare bands' conductivity masses, averaged over each edge's carriers at 300 K", "program": "The DFT code and BoltzTraP2 26.3.1"}, "notes": ["A carrier's mass is the harmonic mean over directions.", "The distance to the next band is the least at one k-point, among the states within 0.1 eV of the edge.", "Coordinates of k are in the reciprocal axes of the conventional cell.", "The remaining notes are on the crystal's structure and ground state.", "In a compound of low-spin Fe, Co or Ni without moments, the gap in r²SCAN+U can be too wide as well as too narrow."], "caution": "Some of these results are doubtful; see the notes after them.", "values": {"electron_mass_mₑ": 0.79, "electron_masses_by_direction_mₑ": {"at 11° from a": 0.76, "along b": 0.77, "at 11° from the normal to the ab plane": 0.86}, "electron_density_of_states_mass_mₑ": 2.1, "effective_density_of_conduction_states_at_300_K_per_cm3": 7.6e+19, "conduction_bottom_at": "Γ", "distance_to_the_next_conduction_band_eV": 0.0, "hole_mass_mₑ": 4.7, "hole_masses_by_direction_mₑ": {"at 3° from c": 4.4, "along b": 4.5, "at 3° from the normal to the bc plane": 5.2}, "hole_density_of_states_mass_mₑ": 10, "effective_density_of_valence_states_at_300_K_per_cm3": 8.5e+20, "valence_top_at": "zone-boundary point k = (0.5, 0.5, −0.5)", "distance_to_the_next_valence_band_eV": 0.0}, "structure": {"cell": {"a": 5.351, "b": 5.419, "c": 9.276, "beta": 124.98}, "sites": [["Ca", "4e", 0.2398, 0.0404, 0.7484], ["Co", "2a", 0, 0, 0], ["Nb", "2d", 0.5, 0, 0.5], ["O", "4e", 0.1682, 0.2147, 0.4623], ["O", "4e", 0.2465, 0.7079, 0.461], ["O", "4e", 0.3198, 0.0164, 0.2459]], "relaxed_in": "r²SCAN+U (U = 2.3 eV on Co)", "starting_structure": "a calculated one from the Alexandria database"}, "ground_state": {"method": "r²SCAN+U", "program": "dft", "energy_above_hull_meV_per_atom": 20, "magnetic_order": "none"}, "notes_on_the_results": {"notes": ["Two bands meet at the valence top, to within 5 meV."], "on_the_method": {"known_error": "We have no test on bands as narrow as its holes', whose masses depend strongly on the functional and the U, and whose real carriers often hop as small polarons."}}, "run_times": {"this_property": ["r²SCAN+U single point with band energies, 7 runs (20 atoms, 200 k-points): from 13 s (bands at 74 k-points) to 35 s (bands at 320 k-points) on 16 vCPUs (AMD EPYC), summing to 2.6 min.", "BoltzTraP2, band interpolation and Boltzmann transport (20 atoms, 9 bands, 634 irreducible k-points): 31 s on 4 vCPUs (Intel Xeon).", "Together these used 44 vCPU-minutes."]}}